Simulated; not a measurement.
{"formula": "PbHgI2", "space_group": "R3m", "property": "Bader charges", "method": {"name": "r²SCAN+rVV10, with Bader's analysis of the density", "program": "our DFT code", "known_error": "In our tests on over 100 crystals, our DFT code's and VASP's mean charges of an element differed by 0.01 e in the median, and by about 0.3 e at most, in perchlorates, where our DFT code's match a calculation with all the electrons."}, "notes": ["A Bader charge is not an oxidation state: in a salt it's usually smaller, and in an alloy it also counts how the atoms share the space.", "Our own script averages the atoms' charges, and gives any maximum of the density on a bond between two like atoms of a non-metal or metalloid to those atoms.", "The values leave out spin–orbit coupling.", "The remaining notes are on the crystal's structure and ground state.", "Without spin–orbit coupling, the gap in r²SCAN+rVV10 of a halide of Tl or Pb is typically about 10% too narrow.", "With spin–orbit coupling a gap in r²SCAN+rVV10 is usually too narrow, so it needn't be nearer the real one than the gap without."], "caution": "The crystal's structure or ground state is in some doubt; see the notes after the results.", "structure": {"cell": {"a": 4.488, "c": 28.693}, "sites": [["Pb", "3a", 0, 0, 0], ["Hg", "3a", 0, 0, 0.1669], ["I", "3a", 0, 0, 0.4004], ["I", "3a", 0, 0, 0.5995]], "relaxed_in": "r²SCAN+rVV10", "starting_structure": "a calculated one from the Alexandria database"}, "values": {"mean_charges_e": {"Pb": 0.97, "Hg": -0.01, "I": -0.48}, "mean_basin_volumes_Å3": {"Pb": 26.6, "Hg": 46.4, "I": 46.7}}, "ground_state": {"method": "r²SCAN+rVV10", "program": "our DFT code", "energy_above_hull_meV_per_atom": 99, "magnetic_order": "none"}, "notes_on_the_results": {"notes": ["The remaining notes are on the crystal's structure and ground state.", "The crystal's strongest bonds, judged by their lengths, formed layers before its relaxation, and now form a three-dimensional network."]}, "run_times": {"this_property": ["Our DFT code, r²SCAN+rVV10 single point with Bader charges (4 atoms, 338 k-points): 30 s on 4 vCPUs (Intel Xeon)."]}}